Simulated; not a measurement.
{"formula": "KLiFe2I8", "space_group": "C2/m", "property": "orbital make-up of the electronic states", "method": {"name": "r²SCAN+U+rVV10 (U = 2.5 eV on Fe), with Löwdin's projections of the states", "program": "our DFT code", "known_error": "In our tests on eleven compounds of Cr to Ni, VASP's U, which acts on other orbitals than our DFT code's, gave the d states 1 to 9 points more of the valence edge, in one made the lowest empty state another band's, and moved the d states' centre up by up to 0.4 eV and the anion's p down by up to 0.6 in the five where those were compared, while another choice of orbitals often changes a share by 10 to 60% of itself."}, "notes": ["Our DFT code projects the states on free atoms' orbitals, made orthogonal by Löwdin's method, and our own script averages over energy, so counts and shares are approximate.", "A shell's centre is the mean energy of the middle 80% of its filled states, over all its element's atoms, and its marks are the means around their 10% and 90% points. Its count includes its share of the bonds, so a formally empty shell has one too.", "Energies are from the valence-band top, and states are counted down to −12 eV, or −17 for K 3p and I 5p. A shell may have gaps between its marks, so its centre is a mean and needn't be a level. Weight in a distant band can pull a mark far out, and the centre too.", "The U lowers the filled states of the shell that it acts on and raises the empty ones, so these figures depend on its size.", "The shares of the highest filled and the lowest empty state are means over any states that are degenerate with them. Those within 0.3 eV can differ, since a flatter band nearby can outweigh that state.", "The rest of the states lies in shells that aren't named, such as most elements' outer s, or in no orbital, as between the atoms. Most metals' empty p shells aren't projected on, so their neighbours' counts and shares take in part of that weight.", "These states are calculated without spin–orbit coupling, which would split I 5p.", "The remaining notes are on the crystal's structure and ground state.", "In our tests on five chlorides and bromides, the gap in r²SCAN with a U was up to 1.5 eV too narrow.", "With spin–orbit coupling a gap in r²SCAN+U+rVV10 is usually too narrow, so it needn't be nearer the real one than the gap without.", "r²SCAN+U+rVV10 can choose the wrong magnetic order, or give one to a crystal that really has none."], "caution": "The crystal's structure or ground state is in some doubt; see the notes after the results.", "values": {"filled_shells": {"K 3p": {"electrons_per_atom": 6.0, "centre_eV": -13.15, "lower_mark_eV": -13.2, "upper_mark_eV": -13.1}, "Fe 3d": {"electrons_per_atom": 6.1, "centre_eV": -5.6, "lower_mark_eV": -6.3, "upper_mark_eV": -1.5}, "I 5p": {"electrons_per_atom": 5.5, "centre_eV": -1.5, "lower_mark_eV": -3.1, "upper_mark_eV": -0.4}}, "shares_within_0.3_eV_of_the_valence_band_top_percent": {"I 5p": 94, "Fe 3d": 5, "the rest": 1}, "shares_within_0.3_eV_of_the_conduction_band_bottom_percent": {"Fe 3d": 67, "I 5p": 29, "the rest": 4}, "shares_of_the_highest_filled_state_percent": {"I 5p": 94, "Fe 3d": 5, "the rest": 1}, "shares_of_the_lowest_empty_state_percent": {"Fe 3d": 69, "I 5p": 27, "the rest": 4}}, "structure": {"cell": {"a": 11.728, "b": 8.293, "c": 9.963, "beta": 96.54}, "sites": [["K", "2a", 0, 0, 0], ["Li", "2c", 0, 0, 0.5], ["Fe", "4i", 0.3876, 0, 0.722], ["I", "4i", 0.2487, 0, 0.5071], ["I", "4i", 0.3, 0, 0.9441], ["I", "8j", 0.0199, 0.2509, 0.7183]], "relaxed_in": "r²SCAN+U+rVV10 (U = 2.5 eV on Fe)", "starting_structure": "a calculated one from the Alexandria database"}, "ground_state": {"method": "r²SCAN+U+rVV10", "program": "our DFT code", "energy_above_hull_meV_per_atom": 81, "magnetic_order": "antiferromagnetic"}, "notes_on_the_results": {"notes": ["The highest energy at which K 3p holds most of the states is −13.12 eV, and the next band begins 0.70 eV above that.", "The remaining notes are on the crystal's structure and ground state.", "The crystal's relaxation began in space group P-3m1 with 12 atoms in the primitive cell, and didn't keep that symmetry.", "The ground state's band edges weren't searched for again with spin–orbit coupling, so its gap with that may be too wide."]}, "run_times": {"this_property": ["Our DFT code, r²SCAN+U+rVV10 single point with density of states (24 atoms, 3×3×3 k-mesh, 210-point k-mesh for the density of states, spin-polarised): 4.5 min on 16 vCPUs (Intel Xeon)."]}}